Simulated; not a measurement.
{"material": "monolayer ZrSe₂ on NbS₂", "family": "contacts to monolayer semiconductors", "design": {"channel": "ZrSe2", "contact": "NbS2", "face": null}, "system": "monolayer ZrSe₂ on NbS₂", "channel": "ZrSe₂", "contact": "NbS₂", "contact_structure": "2H", "contact_face": "(0001)", "method": "One unstrained sheet on a slab of the contact, relaxed in r²SCAN+rVV10 by our DFT code, with 0.1 eV of Gaussian smearing, from a structure that the learned potential PET-MAD had chosen and relaxed. The free sheet's HSE06 band edges, with spin–orbit shifts from r²SCAN in VASP, are placed by the electrostatic potential at the sheet's innermost atoms. The values are the cells' weighted mean.", "check_against_measurements": {"summary": "Against published spectra of 18 monolayers on clean conductors (such as those of Bruix et al.), hole barriers were 0.20 eV off (root mean square, and 0.64 at worst), and the change from one channel to another 0.13 eV off, while three monolayer transistors' electron barriers (Xing et al. and Liu et al.) were 0.16 to 0.63 eV under the calculated ones. The change from one contact to another is much less sure: in those spectra it was 0.23 eV off, no better than predicting no change (0.20), and in devices, mostly of thicker flakes that were calculated as one sheet, it was 0.34 eV off against 0.42, a gain that rests on one laboratory's series, with only 5 of 14 large calculated changes measured at half their size or more. One more measured contact gave no result, as its relaxation didn't settle. A later comparison, with one spectrum each of MoSSe, WSSe, PtTe₂, phosphorene, arsenene and PbI₂ (such as that of Sakano et al.), was worse: their hole barriers were 0.38 eV off (0.73 for phosphorene), and a change of channel 0.41 eV, against 0.73 for predicting none. Beyond those, only the dichalcogenides of Mo and W, PtSe₂, InSe and GaSe were compared. The other properties, the metallic compounds and most of the other contacts weren't.", "properties": {"electron barrier": {"bar": "missed, with an error of 0.23 eV in a change of contact in spectra, against 0.20 for predicting no change, though it met the bar in devices and, over all the spectra, for a change of channel", "least_change_taken_as_resolved": "0.45 eV"}, "hole barrier": {"bar": "missed, with an error of 0.23 eV in a change of contact in spectra, against 0.20 for predicting no change, though it met the bar in devices and, over all the spectra, for a change of channel", "least_change_taken_as_resolved": "0.45 eV"}}, "failed": {"a barrier's change between two contacts, against spectra": "an error in a change of 0.23 eV, against a bar of 0.40 and 0.20 for predicting no change, though it beat that against devices"}}, "limits": "This is an ideal, clean and static contact to an undoped sheet, unlike a metal that is evaporated straight onto one. The free sheet's edges are moved rigidly, which leaves out the contact's screening of the gap and the mixing of their states. Barriers read from transistors can be far lower. Only pure Fe, Co and Ni have spin, and no charge density wave is looked for, though a contact's free top layer can relax into one. The sheet can shift one thin slab's work function by up to about 0.3 eV.", "definitions": "The electron barrier is the sheet's conduction edge less the Fermi level, and the hole barrier the Fermi level less its valence edge. The spacing is between the two facing planes of atoms. The work of separation parts the two without letting either relax.", "free_sheet": {"structure": "1T", "lattice_A": [3.792, 3.792], "ionisation_energy_eV": 6.015, "electron_affinity_eV": 4.972}, "values": {"electron_barrier_eV": 1.028, "hole_barrier_eV": 0.014, "work_function_of_slab_underside_eV": 6.294, "vacuum_level_change_on_adding_sheet_eV": -0.301, "rigid_work_of_separation_J_per_m2": 0.271, "spacing_between_outer_planes_A": 3.281}, "cells": [{"contact_thickness": "2 layers", "contact_strains": [0.0017, 0.0017], "area_A2": 87.18, "weight": 1, "values": {"electron_barrier_eV": 1.028, "hole_barrier_eV": 0.014, "work_function_of_slab_underside_eV": 6.294, "vacuum_level_change_on_adding_sheet_eV": -0.301, "rigid_work_of_separation_J_per_m2": 0.271, "spacing_between_outer_planes_A": 3.281}, "largest_force_eV_per_A": 0.032, "structure_from_learned_potential": {"cell_A": [[-1.896, 9.853, 0.0], [-7.585, -6.568, 0.0], [0.0, 0.0, 29.639]], "symbols": ["Zr", "Se", "Se", "Zr", "Se", "Se", "Zr", "Se", "Se", "Zr", "Se", "Se", "Zr", "Se", "Se", "Zr", "Se", "Se", "Zr", "Se", "Se", "S", "S", "S", "S", "S", "S", "S", "S", "S", "Nb", "Nb", "Nb", "Nb", "Nb", "Nb", "Nb", "Nb", "Nb", "S", "S", "S", "S", "S", "S", "S", "S", "S", "S", "S", "S", "S", "S", "S", "S", "S", "S", "Nb", "Nb", "Nb", "Nb", "Nb", "Nb", "Nb", "Nb", "Nb", "S", "S", "S", "S", "S", "S", "S", "S", "S"], "positions_A": [[-9.47, -3.118, 21.076], [-9.468, -0.92, 22.636], [-7.578, -2.019, 19.501], [-11.373, 0.167, 21.073], [-11.368, 2.362, 22.637], [-9.476, 1.266, 19.507], [-7.578, 0.164, 21.062], [-7.577, 2.355, 22.638], [-5.671, 1.262, 19.509], [-9.473, 3.448, 21.072], [-9.466, 5.646, 22.636], [-7.571, 4.535, 19.511], [-3.782, 0.163, 21.065], [-3.779, 2.355, 22.639], [-1.877, 1.268, 19.511], [-5.682, 3.444, 21.082], [-5.683, 5.647, 22.637], [-3.783, 4.547, 19.532], [-7.579, 6.731, 21.063], [-7.575, 8.928, 22.627], [-5.68, 7.829, 19.504], [-1.259, 6.562, 16.209], [-3.792, 4.382, 16.176], [-0.64, 3.281, 16.208], [-6.325, 2.211, 16.199], [-3.174, 1.102, 16.204], [0.002, 0.007, 16.215], [-5.688, -1.088, 16.227], [-4.409, 7.662, 16.204], [-6.94, 5.49, 16.199], [-1.887, 4.744, 14.639], [-4.429, 2.551, 14.632], [-1.267, 1.458, 14.654], [-6.948, 0.366, 14.66], [-3.795, -0.732, 14.661], [-2.518, 8.03, 14.653], [-6.322, -2.911, 14.659], [-5.055, 5.849, 14.632], [-7.589, 3.66, 14.648], [-1.258, 6.572, 13.096], [-3.792, 4.38, 13.082], [-0.631, 3.279, 13.096], [-6.332, 2.191, 13.092], [-3.164, 1.087, 13.094], [-0.004, 0.002, 13.096], [-5.691, -1.092, 13.105], [-4.42, 7.673, 13.094], [-6.961, 5.483, 13.092], [-7.585, -1.46, 10.11], [-2.528, 2.919, 10.11], [-6.953, -4.744, 10.11], [-5.056, 0.73, 10.11], [-1.896, -0.365, 10.11], [-8.217, 1.825, 10.11], [-4.424, -2.554, 10.11], [-3.16, 6.204, 10.11], [-5.688, 4.014, 10.11], [-1.896, 4.744, 8.56], [-4.424, 2.554, 8.56], [-1.264, 1.46, 8.56], [-6.953, 0.365, 8.56], [-3.792, -0.73, 8.56], [-2.528, 8.028, 8.56], [-6.32, -2.919, 8.56], [-5.056, 5.839, 8.56], [-7.585, 3.649, 8.56], [-7.585, -1.46, 7.0], [-2.528, 2.919, 7.0], [-6.953, -4.744, 7.0], [-5.056, 0.73, 7.0], [-1.896, -0.365, 7.0], [-8.217, 1.825, 7.0], [-4.424, -2.554, 7.0], [-3.16, 6.204, 7.0], [-5.688, 4.014, 7.0]]}, "structure_after_dft": {"cell_A": [[-1.896, 9.853, 0.0], [-7.585, -6.568, 0.0], [0.0, 0.0, 29.639]], "symbols": ["Zr", "Se", "Se", "Zr", "Se", "Se", "Zr", "Se", "Se", "Zr", "Se", "Se", "Zr", "Se", "Se", "Zr", "Se", "Se", "Zr", "Se", "Se", "S", "S", "S", "S", "S", "S", "S", "S", "S", "Nb", "Nb", "Nb", "Nb", "Nb", "Nb", "Nb", "Nb", "Nb", "S", "S", "S", "S", "S", "S", "S", "S", "S", "S", "S", "S", "S", "S", "S", "S", "S", "S", "Nb", "Nb", "Nb", "Nb", "Nb", "Nb", "Nb", "Nb", "Nb", "S", "S", "S", "S", "S", "S", "S", "S", "S"], "positions_A": [[-9.471, -3.114, 21.03], [-9.466, -0.92, 22.595], [-7.576, -2.014, 19.455], [-11.366, 0.172, 21.033], [-11.371, 2.359, 22.602], [-9.478, 1.272, 19.464], [-7.574, 0.172, 21.019], [-7.573, 2.355, 22.6], [-5.671, 1.262, 19.462], [-9.472, 3.455, 21.039], [-9.47, 5.65, 22.6], [-7.579, 4.539, 19.468], [-3.782, 0.168, 21.026], [-3.782, 2.357, 22.596], [-1.878, 1.268, 19.467], [-5.681, 3.455, 21.033], [-5.684, 5.647, 22.595], [-3.784, 4.553, 19.479], [-7.578, 6.74, 21.02], [-7.577, 8.927, 22.592], [-5.684, 7.833, 19.462], [-1.264, 6.575, 16.188], [-3.794, 4.374, 16.117], [-0.628, 3.256, 16.191], [-6.338, 2.2, 16.169], [-3.162, 1.081, 16.195], [-0.004, 0.0, 16.191], [-5.684, -1.094, 16.246], [-4.412, 7.677, 16.192], [-6.951, 5.477, 16.169], [-1.827, 4.749, 14.625], [-4.422, 2.49, 14.619], [-1.284, 1.459, 14.632], [-6.914, 0.302, 14.64], [-3.837, -0.74, 14.638], [-2.533, 8.02, 14.631], [-6.314, -2.848, 14.64], [-5.071, 5.895, 14.618], [-7.601, 3.652, 14.627], [-1.26, 6.585, 13.084], [-3.791, 4.377, 13.107], [-0.62, 3.26, 13.082], [-6.339, 2.188, 13.09], [-3.152, 1.073, 13.069], [-0.006, -0.001, 13.082], [-5.685, -1.095, 13.047], [-4.418, 7.687, 13.071], [-6.964, 5.475, 13.089], [-7.585, -1.46, 10.15], [-2.528, 2.919, 10.15], [-6.953, -4.744, 10.15], [-5.056, 0.73, 10.15], [-1.896, -0.365, 10.15], [-8.217, 1.825, 10.15], [-4.424, -2.554, 10.15], [-3.16, 6.204, 10.15], [-5.688, 4.014, 10.15], [-1.896, 4.744, 8.603], [-4.424, 2.554, 8.603], [-1.264, 1.46, 8.603], [-6.953, 0.365, 8.603], [-3.792, -0.73, 8.603], [-2.528, 8.028, 8.603], [-6.32, -2.919, 8.603], [-5.056, 5.839, 8.603], [-7.585, 3.649, 8.603], [-7.585, -1.46, 7.045], [-2.528, 2.919, 7.045], [-6.953, -4.744, 7.045], [-5.056, 0.73, 7.045], [-1.896, -0.365, 7.045], [-8.217, 1.825, 7.045], [-4.424, -2.554, 7.045], [-3.16, 6.204, 7.045], [-5.688, 4.014, 7.045]]}}], "notes_on_the_results": {"notes": ["the contact's top layer has distorted, by up to 0.07 Å, as in a charge density wave that fits this cell or by the sheet's pull, while the slab's bottom was held flat, so the barriers and the step in the vacuum level include any change that this makes in the contact", "in the slab's own method the sheet's valence edge lies at +0.01 eV from the Fermi level, so with 0.1 eV of smearing holes enter that band and hold the Fermi level there; the hole barrier uses HSE06's edge with its spin–orbit shift, which lies at −0.03 eV from that one"]}, "run_times": ["starting structure from the learned potential PET-MAD (75 atoms): 25 s on 16 vCPUs (Intel Xeon).", "r²SCAN+rVV10 relaxation in our DFT code (75 atoms): 1,554 s on 16 vCPUs (Intel Xeon).", "r²SCAN+rVV10 single point in our DFT code (75 atoms): 95 s on 60 vCPUs (AMD EPYC).", "r²SCAN+rVV10 single points on the whole and its two parts in our DFT code (75 atoms): 113 s on 16 vCPUs (AMD EPYC)."]}